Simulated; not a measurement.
{"title": "CH₃F breaking its C–F bond, on bare Nb(110)", "sort": "an etchant's dissociation", "process": "chemical etching, by neutral molecules or atoms in a vacuum, with no ions, light or solvent", "equation": "the surface + CH₃F(g) → CH₃ (on 3 Nb) + F (on 3 Nb)", "notation": "A star marks an atom that is bound to the rest of the solid, a dot a dangling bond, and (g) one molecule or atom in the gas.", "surface": "bare Nb(110).", "molecules": ["CH₃F, fluoromethane"], "series": [{"series": "A molecule breaks one of its bonds on a bare surface (the surface: bare Nb(110))", "what_changes": "the etchant", "here": "CH₃F"}, {"series": "A molecule breaks one of its bonds on a bare surface (the etchant: CH₃F)", "what_changes": "the surface and its site", "here": "bare Nb(110)"}], "method": {"slab": "The slab was cut from the bulk crystal, with 4 atomic layers. The lowest 2 are held at the bulk's places. For this record DFT relaxed all but the 32 held atoms of the slab's 64 (Nb₆₄), in a periodic cell of 11.41 by 11.41 Å at 109° (1.23 nm²) that is 25 Å high.", "dft": "Plane-wave PAW DFT, with a cutoff of 570 eV (around which the plane waves fade out), a 3×3 mesh of k-points centred on Γ, Gaussian smearing of 0.2 eV and a dipole correction. Each gas is one molecule in a box, at the same cutoff. Structures were converged on r²SCAN+rVV10's own forces, to 0.03 eV/Å unless a doubt says otherwise, by our optimiser, in which a learned potential only chooses the next point. Each energy is then a single point with a search for lower electronic states, magnetic ones included. The values in rev-vdW-DF2 and RPBE are such single points on r²SCAN+rVV10's structures, and not those methods' own minima or saddles. RPBE has no dispersion term, so can put a state that dispersion binds, as it does a large adsorbed molecule, far too high.", "search": "Paths were searched with the potential PET-MAD (PET-MAD-S 1.6, learned from r²SCAN without spin), with D3(BJ) added. From 3 choices of reacting atoms it relaxed 112 poses with the bonds half made, tried to climb from 21 of them to saddles, and drove the bonds from 10 other starts, and found 14 paths, repeats included. The choices were of these sorts: with only F drawn to Nb; with F drawn to Nb and C to Nb. 4 of the lowest paths were then tried in DFT. The record gives one that runs downhill from the gas if there is one, and otherwise the lowest, preferring those without side reactions. Each saddle has a negative curvature in DFT, and was followed down on both sides. A lower path, or another reaction altogether, may exist. Any barrier between the gas and the path's start wasn't searched for in DFT. Beside those counts, a second search from 40 new starts, with another learned potential, offered DFT no further path. The lowest product was sought from poses of the whole gas, and then by 392 relaxations in another learned potential, with the fragments set down at random sites or as in like cases' products. DFT relaxed 4 of the forms that those searches gave. The times that are listed leave out those searches' runs on the potentials.", "zero_point_terms": "They are harmonic, from the vibrations of 7 atoms at and around the reacting bonds, with all the others held.", "warnings": "The optimiser's points go through the program's interface for dynamics, which can warn of a trajectory's energy whenever the search jumps to an unrelated structure. A real change of electronic state at a given structure shows against its single point, and is then listed as a doubt."}, "known_errors": ["This sort of step hasn't been checked against measurements. Where 17 saddles from the same search were set against experiments, mostly for small molecules on silicon and metals, r²SCAN+rVV10's energy from the gas was off by 0.38 eV on average (70% of their mean size), and too low in 16. In a related check of 14 measured bonds of H, O, Cl and I atoms to metals, r²SCAN+rVV10 overbound by a mean 12% (28% in the four with a halogen), where RPBE erred by 5%.", "In a random 44 steps with a whole barrier, a harder search from another seed moved that by a mean 0.04 eV (3%), and lowered no highest saddle by over 0.05 eV, but in two it found only a barrier 0.3 or 0.5 eV (5 or 48%) higher. Of eight with a partial or stray path, it lowered one by 1.05 eV (75% of those barriers' mean). Of 11 with no barrier, it gave a saddle in one. ", "Energies are electronic ones, extrapolated to no smearing, with no zero-point, thermal or entropy terms and no spin–orbit coupling. They hold for this slab and coverage, and the slab's size wasn't varied for this case."], "reacting_bonds": {"mechanism_searched": "One C–F bond parts. The halves were drawn towards open atoms of the surface, but are free to end anywhere, or to part further.", "site_and_mechanism": "with F drawn to Nb and C to Nb", "bonds_to_break": ["F69–C65"], "pairs_that_the_search_drew_together": ["Nb49–F69", "Nb50–C65"]}, "outcome": "One saddle was found on the path. The lowest product found with no other bond of the gas parted is another form of CH₃ (on 3 Nb) + F (on 3 Nb).", "values": [{"quantity": "barrier", "definition": "The energy of the saddle less that of the path's start.", "eV": {"r²SCAN+rVV10": 0.39, "rev-vdW-DF2": 0.4, "RPBE": 0.56}, "agreement": "The slab's 2 methods with dispersion span 0.01 eV, or 3% of r²SCAN+rVV10's value.", "zero_point_term_to_add_eV": {"r²SCAN+rVV10": -0.1}}, {"quantity": "saddle's energy from the gas", "definition": "The energy of the saddle less that of the reactants apart. It's negative where the saddle lies below the gas's level.", "eV": {"r²SCAN+rVV10": -0.04, "rev-vdW-DF2": 0.09, "RPBE": 0.63}, "agreement": "The slab's 2 methods with dispersion disagree on the sign, and span 0.13 eV. RPBE, without dispersion, has the opposite sign to r²SCAN+rVV10.", "zero_point_term_to_add_eV": {"r²SCAN+rVV10": -0.07}}, {"quantity": "reverse barrier", "definition": "The energy of the saddle less that of the path's end.", "eV": {"r²SCAN+rVV10": 3.82, "rev-vdW-DF2": 3.43, "RPBE": 3.21}, "agreement": "The slab's 2 methods with dispersion span 0.39 eV, or 10% of r²SCAN+rVV10's value.", "zero_point_term_to_add_eV": {"r²SCAN+rVV10": 0.03}}, {"quantity": "largest rise", "definition": "Each method's own largest rise from one state to a later one, between the reactants and the products, among the states that it calculated. In r²SCAN+rVV10 it's from the path's start to the saddle.", "eV": {"r²SCAN+rVV10": 0.39, "rev-vdW-DF2": 0.4, "RPBE": 0.63}, "agreement": "The slab's 2 methods with dispersion span 0.01 eV, or 3% of r²SCAN+rVV10's value.", "zero_point_term_to_add_eV": {"r²SCAN+rVV10": -0.1}}, {"quantity": "adsorption energy", "definition": "The energy of the path's start less that of the reactants apart. It's negative where the gas binds, before it reacts. Only places near the reacting sites were searched.", "eV": {"r²SCAN+rVV10": -0.43, "rev-vdW-DF2": -0.31, "RPBE": 0.08}, "agreement": "The slab's 2 methods with dispersion agree on the sign, and span 0.12 eV, or 28% of r²SCAN+rVV10's value. RPBE, without dispersion, has the opposite sign to r²SCAN+rVV10.", "zero_point_term_to_add_eV": {"r²SCAN+rVV10": 0.03}}, {"quantity": "reaction energy", "definition": "The energy of the path's end less that of the reactants apart. It's negative where the step releases energy. The product is the minimum in which this path ends, and may not be the lowest.", "eV": {"r²SCAN+rVV10": -3.86, "rev-vdW-DF2": -3.34, "RPBE": -2.58}, "agreement": "The slab's 2 methods with dispersion agree on the sign, and span 0.52 eV, or 13% of r²SCAN+rVV10's value. RPBE, without dispersion, has the same sign as r²SCAN+rVV10.", "zero_point_term_to_add_eV": {"r²SCAN+rVV10": -0.1}}, {"quantity": "reaction energy to the lowest product found", "definition": "The energy of the same bond's splitting, to the lowest product of a separate search over sites and conformers, which a learned potential proposed and DFT relaxed. No path to that product was calculated. This case's series take this value. In it C65 is bonded to H68, H66, H67, Nb50, Nb54 and Nb49; F69 is bonded to Nb61, Nb62 and Nb50.", "eV": {"r²SCAN+rVV10": -3.91, "rev-vdW-DF2": -3.4, "RPBE": -2.59}, "agreement": "The slab's 2 methods with dispersion agree on the sign, and span 0.51 eV, or 13% of r²SCAN+rVV10's value. RPBE, without dispersion, has the same sign as r²SCAN+rVV10."}], "rate_constants": {"about": "log₁₀ of rates in s⁻¹ over one saddle at one site, by harmonic transition-state theory. Each takes its method's energies, and r²SCAN+rVV10's quantum vibrations of the atoms that the zero-point terms cover, with those under 50 cm⁻¹ raised to that. The spread is that of the methods with dispersion. It isn't the whole error, since tunnelling, other paths, anharmonic motion and the other atoms' entropy are left out. None is given where a barrier is too low for the theory, or from a molecule that the method binds by under 3kT. They haven't been checked against measurements, and aren't rates of growth or etching.", "tables": [{"of": "From the gas over the saddle. It's for a free site and an ideal gas at 1 Torr, and holds while adsorbed molecules mostly desorb again. None is given where they would mostly fill the site.", "rates": [{"celsius": 25, "log10_per_second": {"r²SCAN+rVV10": 4.2, "rev-vdW-DF2": 2.0, "RPBE": -7.2}, "spread_in_decades": 2.2}, {"celsius": 250, "log10_per_second": {"r²SCAN+rVV10": 3.9, "rev-vdW-DF2": 2.7, "RPBE": -2.6}, "spread_in_decades": 1.2}, {"celsius": 600, "log10_per_second": {"r²SCAN+rVV10": 4.0, "rev-vdW-DF2": 3.3, "RPBE": 0.1}, "spread_in_decades": 0.7}]}, {"of": "From the path's start over the saddle. The molecule can desorb instead, so this doesn't rank gases by how readily they react.", "rates": [{"celsius": 25, "log10_per_second": {"r²SCAN+rVV10": 7.4, "rev-vdW-DF2": 7.3, "RPBE": null}, "spread_in_decades": 0.1}, {"celsius": 250, "log10_per_second": {"r²SCAN+rVV10": 9.7, "rev-vdW-DF2": 9.7, "RPBE": null}, "spread_in_decades": 0.0}, {"celsius": 600, "log10_per_second": {"r²SCAN+rVV10": 11.1, "rev-vdW-DF2": 11.0, "RPBE": null}, "spread_in_decades": 0.1}]}, {"of": "Backwards from the path's end over the saddle.", "rates": [{"celsius": 25, "log10_per_second": {"r²SCAN+rVV10": -50.8, "rev-vdW-DF2": -44.3, "RPBE": -40.7}, "spread_in_decades": 6.5}, {"celsius": 250, "log10_per_second": {"r²SCAN+rVV10": -22.5, "rev-vdW-DF2": -18.8, "RPBE": -16.7}, "spread_in_decades": 3.7}, {"celsius": 600, "log10_per_second": {"r²SCAN+rVV10": -7.5, "rev-vdW-DF2": -5.3, "RPBE": -4.0}, "spread_in_decades": 2.2}]}]}, "states": {"about": "All of these are r²SCAN+rVV10's, unless a key names another method. An atom's number is its place in the cell, and a bonded neighbour is any atom within about 1.3 times the sum of the covalent radii, which at a saddle can be a mere contact. Energies count from the surface before the step, with any arriving gas far away. An imaginary wavenumber is from DFT's curvature along a direction that the optimiser's model gave, so its size is a lower limit. Stiff vibrations are the harmonic ones above 1300 cm⁻¹, of the atoms around the reacting bonds alone. Atoms' moments are Hirshfeld's. Where a molecule has no bound empty level, its LUMO is a state of its box. A d band's centre is taken from 10 eV below the Fermi level to 5 eV above. The dipole is the whole cell's, and is positive where its positive end is on top.", "in_order": [{"state": "the surface before the step", "is": "a minimum", "bonded_neighbours_Å": {"Nb49": "10 Nb at 2.77 to 3.29", "Nb50": "10 Nb at 2.78 to 3.29"}, "bader_charges_e": {"Nb49": -0.11, "Nb50": -0.11}, "work_function_eV": 4.67, "d_band_centres_from_the_fermi_level_eV": {"Nb49": 0.74, "Nb50": 0.74}, "dipole_e_Å": 0.04}, {"state": "the arriving gas", "is": "a molecule of CH₃F", "lengths_Å": {"F69–C65": 1.39}, "stiff_vibrations_per_cm": [1481, 1491, 1491, 3025, 3110, 3112], "bonded_neighbours_Å": {"C65": "H67 1.09, H68 1.09, H66 1.09, F69 1.39", "F69": "C65 1.39"}, "bader_charges_e": {"C65": 0.62, "F69": -0.67}, "homo_lumo_gap_eV": {"r²SCAN+rVV10": 8.36}}, {"state": "the path's start", "is": "a minimum", "energy_eV": -0.43, "lengths_Å": {"F69–C65": 1.43, "Nb49–F69": 3.74, "Nb50–C65": 3.46}, "stiff_vibrations_per_cm": [1455, 1469, 1475, 3042, 3140, 3164], "bonded_neighbours_Å": {"Nb49": "10 Nb at 2.76 to 3.30", "Nb50": "F69 2.37, 10 Nb at 2.85 to 3.32", "C65": "H66 1.09, H68 1.09, H67 1.09, F69 1.43", "F69": "C65 1.43, Nb50 2.37"}, "bader_charges_e": {"Nb49": -0.1, "Nb50": 0.13, "C65": 0.5, "F69": -0.72, "sum over the atoms from the gas": -0.06}, "work_function_eV": 4.01, "dipole_e_Å": 0.48, "other_bonds_since_the_reactants": "Nb50–F69 formed"}, {"state": "the saddle", "is": "a saddle", "energy_eV": -0.04, "lengths_Å": {"F69–C65": 1.74, "Nb49–F69": 2.46, "Nb50–C65": 3.55}, "imaginary_wavenumber_per_cm": 862, "stiff_vibrations_per_cm": [1419, 1425, 3085, 3260, 3266], "bonded_neighbours_Å": {"Nb49": "F69 2.46, 10 Nb at 2.78 to 3.35", "Nb50": "F69 2.35, 10 Nb at 2.77 to 3.30", "C65": "H66 1.08, H68 1.08, H67 1.08, F69 1.74", "F69": "C65 1.74, Nb50 2.35, Nb49 2.46, Nb54 2.48"}, "bader_charges_e": {"Nb49": 0.03, "Nb50": 0.07, "C65": 0.16, "F69": -0.73, "sum over the atoms from the gas": -0.31}, "moments_muB": {"cell": 0.32, "Nb49": 0.05, "Nb50": 0.01, "C65": 0.19, "F69": 0.02}, "work_function_eV": 3.99, "dipole_e_Å": 0.49, "other_bonds_since_the_reactants": "Nb54–F69 formed"}, {"state": "the path's end", "is": "a minimum", "energy_eV": -3.86, "lengths_Å": {"F69–C65": 3.57, "Nb49–F69": 2.23, "Nb50–C65": 2.45}, "stiff_vibrations_per_cm": [1356, 1360, 2771, 2792, 2964], "bonded_neighbours_Å": {"Nb49": "F69 2.23, 10 Nb at 2.79 to 3.29", "Nb50": "F69 2.27, C65 2.45, 10 Nb at 2.81 to 3.30", "C65": "H66 1.10, H68 1.12, H67 1.12, Nb51 2.45, Nb62 2.45, Nb50 2.45", "F69": "Nb49 2.23, Nb54 2.23, Nb50 2.27"}, "bader_charges_e": {"Nb49": 0.14, "Nb50": 0.44, "C65": -0.62, "F69": -0.8, "sum over the atoms from the gas": -1.44}, "work_function_eV": 4.37, "dipole_e_Å": 0.24, "other_bonds_since_the_reactants": "Nb50–F69, Nb51–C65, Nb51–H68, Nb54–F69, Nb62–C65 and Nb62–H67 formed"}]}, "structures": {"about": "Positions in Å of the reacting groups and the atoms that hold them, with the vacuum along +z. The minima and saddles are r²SCAN+rVV10's. The slab is periodic in its plane, so two bonded atoms may be printed a cell apart.", "the path's start": "Nb49 3.82 5.36 12.89; Nb50 2.84 8.07 13.04; Nb51 1.90 10.76 12.88; Nb54 5.72 8.06 12.89; Nb62 -0.01 8.07 12.88; C65 1.91 7.99 16.37; H66 2.37 7.77 17.33; H67 1.20 7.22 16.08; H68 1.45 8.98 16.35; F69 2.96 7.99 15.41", "the saddle": "Nb49 3.83 5.33 12.92; Nb50 2.77 8.12 12.91; Nb51 1.89 10.76 12.90; Nb54 5.76 8.06 12.92; Nb62 -0.01 8.08 12.90; C65 3.76 7.38 16.24; H66 4.56 6.80 16.68; H67 2.76 6.96 16.26; H68 3.84 8.46 16.29; F69 4.14 7.14 14.56", "the path's end": "Nb49 3.83 5.37 12.96; Nb50 2.80 8.11 12.97; Nb51 1.87 10.76 12.97; Nb54 5.72 8.05 12.96; Nb62 -0.01 8.10 12.97; C65 1.39 9.11 14.70; H66 2.14 8.57 15.30; H67 0.42 8.73 15.11; H68 1.42 10.15 15.11; F69 4.28 7.06 14.33"}, "run_times": ["search for the step's paths with the learned potential PET-MAD and D3(BJ) (69 atoms): 999 s on 16 vCPUs (Intel Xeon).", "starts for a second search with the learned potential PET-MAD and D3(BJ) (69 atoms): 133 s on 8 vCPUs (Intel Xeon).", "searches for saddles and their ends with a learned potential, and not DFT (69 atoms): 201 s on one shared H100.", "r²SCAN+rVV10 relaxation, with the learned potential PET-MAD choosing the steps, 6 runs (64 to 69 atoms): 190 to 396 s each on 16 vCPUs (AMD EPYC 9755, Intel Xeon, Intel Xeon 6975P-C).", "r²SCAN+rVV10 single point, with a search for lower electronic states, 9 runs (64 to 69 atoms): 893 to 3,760 s each on 16 vCPUs (AMD EPYC, Intel Xeon, Intel Xeon 6975P-C, Intel Xeon Platinum 8259CL, Intel Xeon Platinum 8375C, Intel Xeon Platinum 8488C).", "r²SCAN+rVV10 relaxation of a molecule in the DFT code, with the learned potential PET-MAD choosing the steps (5 atoms): 12 s on 8 vCPUs (AMD EPYC).", "r²SCAN+rVV10 single point of a molecule in the DFT code, with a search for lower electronic states (5 atoms): 22 s on 8 vCPUs (AMD EPYC).", "r²SCAN+rVV10 search for saddles and their ends in the DFT code, with the learned potential PET-MAD choosing the steps (69 atoms): 4,745 s on 16 vCPUs (AMD EPYC).", "r²SCAN+rVV10 search for saddles and their ends in the DFT code, with the learned potential PET-MAD choosing the steps (69 atoms): 10,668 s on 32 vCPUs (AMD EPYC).", "r²SCAN+rVV10 single point, with a search for lower electronic states, 3 runs (69 atoms): 360 to 743 s each on 32 vCPUs (AMD EPYC).", "rev-vdW-DF2 single point, with a search for lower electronic states, 2 runs (64 to 69 atoms): 442 to 729 s each on 16 vCPUs (AMD EPYC, Intel Xeon 6975P-C).", "RPBE single point, with a search for lower electronic states, 2 runs (64 to 69 atoms): 439 to 603 s each on 16 vCPUs (AMD EPYC, Intel Xeon 6975P-C).", "rev-vdW-DF2 single point of a molecule in the DFT code, with a search for lower electronic states (5 atoms): 15 s on 8 vCPUs (AMD EPYC).", "RPBE single point of a molecule in the DFT code, with a search for lower electronic states (5 atoms): 9 s on 8 vCPUs (AMD EPYC).", "rev-vdW-DF2 single points on 3 structures in the DFT code, with a search for lower electronic states (69 atoms): 597 s on 32 vCPUs (AMD EPYC).", "RPBE single points on 3 structures in the DFT code, with a search for lower electronic states (69 atoms): 643 s on 32 vCPUs (AMD EPYC).", "r²SCAN+rVV10 force constants by finite differences in the DFT code, 3 runs (64 to 69 atoms): 1,016 to 2,861 s each on 16 vCPUs (AMD EPYC 9755, Intel Xeon).", "r²SCAN+rVV10 force constants by finite differences in the DFT code (5 atoms): 70 s on 8 vCPUs (AMD EPYC).", "r²SCAN+rVV10 force constants by finite differences in the DFT code (69 atoms): 2,806 s on 32 vCPUs (AMD EPYC)."]}